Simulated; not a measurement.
{"formula": "BAs", "space_group": "F-43m", "property": "the elastic constants, and the bulk, shear and Young's moduli", "method": {"name": "small strains, starting from the crystal as relaxed in r²SCAN", "program": "our DFT code", "run_in": "r²SCAN", "as_run": ["Our DFT code strained the relaxed crystal, in r²SCAN."], "in_general": "The cell is strained slightly along each independent direction, its atoms are relaxed, and the elastic constants are read from the stresses, in the ground state's own method and magnetic order. The moduli are Hill's means for a dense polycrystal at 0 K. They say how a perfect crystal gives at first, and nothing of when it yields or breaks. Our DFT code, VASP or ABINIT gives the forces and stresses, and our own scripts fit the constants to them. Outside our DFT code they also relax the atoms, and they correct VASP's stress for its cutoff."}, "notes": ["Our DFT code strained the relaxed crystal, in r²SCAN."], "structure": {"cell": {"a": 4.784}, "sites": [["B", "4a", 0, 0, 0], ["As", "4c", 0.25, 0.25, 0.25]], "relaxed_in": "r²SCAN", "starting_structure": "a measured one from the Crystallography Open Database"}, "values": {"bulk_modulus_in_GPa": 141, "shear_modulus_in_GPa": 137, "Young's_modulus_in_GPa": 310}, "notes_on_the_results": {"notes": ["Elastic constants in GPa (atoms relaxed under strains of about 1%): C₁₁ = 289, C₁₂ = 66.6, C₄₄ = 157.", "A polycrystal, by Hill's mean: bulk modulus 141 GPa, shear modulus 137 GPa, Young's modulus 310 GPa, Poisson's ratio 0.13."]}, "run_times": {"this_calculation": ["Our DFT code, r²SCAN relaxation in a fixed cell for the elastic constants, 2 runs (2 atoms, 9×9×9 k-mesh, 3 steps): 6 to 16 s each on 4 vCPUs (Intel Xeon)."]}}